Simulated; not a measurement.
{"formula": "KAg5Cl8", "space_group": "P-1", "property": "magnetic ground state among collinear orders", "method": {"name": "r²SCAN+rVV10", "program": "dft", "known_error": "On insulators without a U in our tests, it told rightly whether a magnet has a net moment or is an antiferromagnet in 124 of 135, missed measured ordered moments by 0.4 μB on average, and gave an order to 9 of 22 that really have none. Its competing phases and elements may have used any of our builds. Put on one zero, their energies agreed within 0.13 meV per atom in nine of ten, but about one magnetic run in fifty ended in another state."}, "notes": ["The moments are spins alone, and a site's is that within a sphere whose radius is about 0.4 of its atom's shortest bond.", "A label such as Ag3 counts that element's sites, in the structure's order."], "caution": "Some of these results are doubtful; see the notes after them.", "values": {"magnetic_order": "antiferromagnetic", "kind_of_order_is_decided_in_this_method": true, "net_moment_μB_per_formula_unit": 0.0, "site_moments_μB": {"Ag3": [0.21, -0.21], "Cl1": [0.07, -0.07], "Cl3": [0.06, -0.06]}, "list_of_orders": [{"order": "the ground state's order (spins opposed in all of the Ag3–Ag3 pairs at 3.51 Å and all at 3.67 Å)", "energy_meV_per_magnetic_atom": -15.2}, {"order": "spins opposed in none of the Ag3–Ag3 pairs at 3.51 Å and all at 3.67 Å", "energy_meV_per_magnetic_atom": -3.3}, {"order": "parallel spins", "energy_meV_per_magnetic_atom": 0}]}, "structure": {"cell": {"a": 4.023, "b": 8.788, "c": 9.761, "alpha": 74.48, "beta": 79.47, "gamma": 86.78}, "sites": [["K", "1a", 0, 0, 0], ["Ag", "1e", 0.5, 0.5, 0], ["Ag", "2i", 0.0841, 0.4401, 0.6924], ["Ag", "2i", 0.2123, 0.8344, 0.5909], ["Cl", "2i", 0.1176, 0.6716, 0.8459], ["Cl", "2i", 0.2712, -0.008, 0.33], ["Cl", "2i", 0.3015, 0.3484, 0.4625], ["Cl", "2i", 0.472, 0.7119, 0.1424]], "relaxed_in": "r²SCAN+rVV10", "starting_structure": "a calculated one from the Alexandria database"}, "ground_state": {"method": "r²SCAN+rVV10", "program": "dft", "energy_above_hull_meV_per_atom": 39}, "notes_on_the_results": {"notes": ["By their coarse meshes of k-points, the list's energies can be several meV off.", "Spins are opposed in all of the Ag3–Ag3 pairs at 3.51 Å and in all at 3.67 Å. The spins form alternating (010) layers, 2.8 to 5.7 Å apart.", "This is the lowest state found from 20 collinear starts. The list's distances and energies, per magnetic atom, are from rougher runs with fewer k-points, on one structure close to the final one. With the two compared states relaxed and with the full k-points, this state lies 9.9 meV per magnetic atom below parallel spins. The atoms that count as magnetic here are 2/5 of the Ag.", "In r²SCAN+rVV10, a gap as narrow as this crystal's is often half the real one, or less."]}}